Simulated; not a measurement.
{"formula": "Ca2Au3In4", "space_group": "Pnma", "property": "plasma frequency and Fermi velocity", "method": {"name": "r²SCAN", "program": "The DFT code and BoltzTraP2 26.3.1", "known_error": "In our tests on 28 metals, its plasma frequencies missed the measured ones by 13% in the median and were mostly too high, most of all in the magnets Fe and FeSn, at 1.7 and 2.6 times the measured."}, "notes": ["The sums over the Fermi surface are at 300 K, without spin–orbit coupling. The plasma frequency is Drude's, unscreened. All electrons are taken to have one mean free path λ, which isn't calculated. Correlations that make electrons heavier are left out."], "caution": "Some of these results are doubtful; see the notes after them.", "structure": {"cell": {"a": 14.773, "b": 4.475, "c": 12.754}, "sites": [["Ca", "4c", 0.018, 0.25, 0.2133], ["Ca", "4c", 0.2905, 0.25, 0.0845], ["Au", "4c", 0.1211, 0.25, 0.4168], ["Au", "4c", 0.1308, 0.25, 0.7471], ["Au", "4c", 0.3761, 0.25, 0.578], ["In", "4c", 0.0051, 0.25, 0.5872], ["In", "4c", 0.0719, 0.25, 0.9603], ["In", "4c", 0.3026, 0.25, 0.3686], ["In", "4c", 0.3208, 0.25, 0.7828]], "relaxed_in": "r²SCAN", "starting_structure": "a measured one from the Crystallography Open Database"}, "values": {"plasma_frequency_eV": 3.37, "rms_fermi_velocity_1e5_m_per_s": 4.95, "resistivity_times_mean_free_path_1e-16_ohm_m2": 23.5, "lowest_plasma_frequency_eV": 2.9, "highest_plasma_frequency_eV": 4.06, "resistivity_times_mean_free_path_along_best_axis_1e-16_ohm_m2": 16.8, "resistivity_times_mean_free_path_along_worst_axis_1e-16_ohm_m2": 31.5}, "ground_state": {"method": "r²SCAN", "program": "dft", "energy_above_hull_meV_per_atom": 0, "magnetic_order": "none"}, "notes_on_the_results": {"notes": ["The plasma frequency is 4.06 eV along b, 3.03 along a and 2.90 along c, with a root mean square of 3.37. On their own k-mesh, these sums have 0.42 states per eV and atom at the Fermi level.", "The resistivity times λ is 16.8 × 10⁻¹⁶ Ω m² along b, 27.6 along a and 31.5 along c, with a harmonic mean of 23.5.", "A check of the slopes at some points suggests that the interpolation makes the plasma frequency about 4% too low."]}, "run_times": {"this_property": ["r²SCAN single point with band energies, 30 runs (36 atoms, 81 k-points): from 56 s (bands at 28 k-points) to 5.4 min (bands at 336 k-points) on 16 vCPUs (AMD EPYC), summing to 97 min.", "BoltzTraP2, band interpolation and Boltzmann transport, 6 runs (36 atoms, 18 bands): from 2 s (28 irreducible k-points) to 33 s (2,240 irreducible k-points) on 4 vCPUs (AMD EPYC), summing to 51 s.", "BoltzTraP2, band interpolation and Boltzmann transport (36 atoms, 18 bands, 5,962 irreducible k-points): 1.9 min on 32 vCPUs (AMD EPYC).", "Together these used 27 vCPU-hours."]}}